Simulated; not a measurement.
{"material": "In(101) on TaB(101) (CrB structure)", "family": "metal films on borides", "design": {"metal": "In(101)", "substrate": "TaB(101)"}, "interface": "In(101) on TaB(101) (CrB structure)", "metal_structure": "body-centred tetragonal", "model": "A clean film on a clean face, at 0 K. It is strained to a common cell with at least six of its atoms to a layer, and never to a smaller one or a multiple of that, even where the two lattices match, so it usually meets the face at many different sites. The work of adhesion is the work to part them, or twice the metal's surface energy if that is less. The contact angle follows from it by the Young–Dupré equation.", "method": "r²SCAN+rVV10 with PAW at 450 eV, in the DFT code. The learned potential PET-MAD searched for the face's reconstruction and the film's placing, and DFT relaxed the lowest that it found, with the ceramic's lower half held and the film's outer layers rigid. There is no dipole correction. Each material's crystal and surface energy, and an insulator's band edges, were calculated once beforehand, and aren't among this design's timed runs.", "check_against_measurements": {"summary": "The work of adhesion was compared with published wetting, mostly read at second hand (Samsonov 1973, Passerone 2006 and 2007, and others). Nearly all is of liquid drops, whose works were divided by 0.78, the median ratio of the liquids' measured tensions to the calculated surface energies. On 18 pairs, changes were 1.21 J/m² off, against 1.36 for predicting none. All 18 were calculated to wet fully, though 13 were measured at over 90°, perhaps on oxidised faces. Each value is then twice the metal's surface energy, whatever the substrate. With one disputed pair, Cu on TiB₂, the method is no better than predicting no change. The height is unchecked. Those pairs are all on TiB₂, ZrB₂ and HfB₂, so the other borides are unchecked, as are films of Sb, Bi and compounds.", "properties": {"work of adhesion": {"bar": "missed, with an error in a change of 1.21 J/m² where at most 0.45 was allowed, and 55% of signs right where 80% were needed", "least_change_taken_as_resolved": "1.3 J/m²"}}}, "known_limit": "The work to part is the strained film's, while the metal's surface energy is the unstrained one. The contact angle, the cap on the work of adhesion and any interface energy therefore mix the two, and may be biased where the strain changes the film's area by over 5%, as it does in this cell. The size of that bias wasn't calculated.", "caution": "Some of these results are doubtful; see the notes after them.", "work_of_adhesion_J_per_m2": 1.03, "work_to_part_J_per_m2": 2.34, "work_to_part_before_sides_relax_J_per_m2": 2.8, "work_to_part_by_PET_MAD_J_per_m2": 2.27, "given_back_as_sides_relax_J_per_m2": {"film": 0.35, "ceramic": 0.11}, "contact_angle_degrees": 0, "metal_surface_energy_J_per_m2": 0.52, "ceramic_surface_energy_mean_of_both_faces_J_per_m2": 3.74, "first_layer_above_highest_ceramic_atom_angstrom": 2.08, "first_layer_to_nearest_ceramic_atom": {"In–Ta": {"least_angstrom": 2.91, "mean_angstrom": 3.18, "film_atoms": 9, "film_atoms_near_the_least": 8, "near_means_within_angstrom": 0.35}, "In–B": {"least_angstrom": 2.45, "mean_angstrom": 2.76, "film_atoms": 9, "film_atoms_near_the_least": 8, "near_means_within_angstrom": 0.35}}, "in_the_top_angstrom_of_a_cell_of_the_bare_face": "4 B and 2 Ta", "area_angstrom2": 78.7, "film_principal_strains": [-0.0182, -0.062], "angle_as_laid_between_film_shortest_in_plane_bond_and_face_shortest_repeat_degrees": 0.0, "k_mesh": [3, 3, 1], "crystals": ["TaB is indexed in Cmcm, with a = 3.272 Å, b = 8.666 Å, c = 3.150 Å, as DFT relaxed it. It started from the Crystallography Open Database's entry 2310099, which PET-MAD relaxed first."], "structure_relaxed_by_PET_MAD": {"cell_angstrom": [[-9.084, 0.0, 0.0], [-4.542, -8.666, 0.0], [0.0, 0.0, 29.968]], "elements": ["Ta", "Ta", "Ta", "Ta", "B", "B", "B", "B", "Ta", "Ta", "Ta", "Ta", "B", "B", "B", "B", "Ta", "Ta", "B", "B", "Ta", "Ta", "B", "B", "Ta", "Ta", "Ta", "Ta", "B", "B", "B", "B", "Ta", "Ta", "Ta", "Ta", "B", "B", "B", "B", "Ta", "Ta", "Ta", "Ta", "B", "B", "B", "B", "Ta", "Ta", "Ta", "Ta", "B", "B", "B", "B", "Ta", "Ta", "Ta", "Ta", "B", "B", "B", "B", "In", "In", "In", "In", "In", "In", "In", "In", "In", "In", "In", "In", "In", "In", "In", "In", "In", "In", "In", "In", "In", "In", "In", "In", "In", "In", "In", "In", "In", "In", "In", "In", "In", "In", "In", "In"], "positions_angstrom": [[-8.434, -3.059, 5.518], [-3.892, -3.059, 5.518], [-6.163, -1.276, 5.521], [-1.621, -1.276, 5.521], [-8.414, -0.603, 5.5], [-3.872, -0.603, 5.5], [-6.143, -3.732, 5.5], [-10.686, -3.732, 5.5], [-7.248, -7.443, 6.586], [-11.79, -7.443, 6.586], [-4.977, -5.557, 6.587], [-9.519, -5.557, 6.587], [-7.236, -4.923, 6.371], [-2.694, -4.923, 6.371], [-4.965, -8.078, 6.371], [-9.507, -8.078, 6.371], [-8.359, -1.273, 7.738], [-3.816, -1.273, 7.738], [-8.364, -3.8, 7.72], [-3.822, -3.8, 7.72], [-6.088, -3.06, 7.738], [-10.63, -3.06, 7.738], [-6.093, -0.533, 7.721], [-1.551, -0.533, 7.721], [-4.916, -7.405, 8.835], [-9.458, -7.405, 8.835], [-7.187, -5.595, 8.835], [-11.729, -5.595, 8.835], [-4.916, -4.855, 8.835], [-9.458, -4.855, 8.835], [-7.187, -8.145, 8.835], [-11.729, -8.145, 8.835], [-8.299, -3.076, 10.02], [-3.757, -3.076, 10.018], [-6.026, -1.259, 10.015], [-1.484, -1.259, 10.015], [-8.298, -0.529, 10.013], [-3.756, -0.529, 10.011], [-6.028, -3.805, 10.016], [-10.57, -3.804, 10.018], [-7.123, -7.39, 11.08], [-11.665, -7.388, 11.078], [-4.85, -5.61, 11.081], [-9.392, -5.608, 11.087], [-7.117, -4.869, 11.122], [-2.573, -4.866, 11.122], [-4.846, -8.135, 11.119], [-9.389, -8.132, 11.118], [-5.965, -3.09, 12.292], [-10.505, -3.082, 12.3], [-8.232, -1.248, 12.285], [-3.695, -1.247, 12.276], [-5.962, -0.508, 12.301], [-1.421, -0.513, 12.312], [-8.234, -3.819, 12.332], [-3.692, -3.82, 12.32], [-4.782, -7.39, 13.376], [-9.322, -7.387, 13.374], [-7.052, -5.626, 13.382], [-11.594, -5.616, 13.382], [-4.769, -4.944, 13.261], [-9.313, -4.94, 13.28], [-7.046, -8.075, 13.264], [-11.584, -8.058, 13.255], [-19.08, -9.9, 14.749], [-14.395, -9.881, 14.829], [-16.116, -7.549, 15.705], [-20.776, -7.635, 15.683], [-10.67, -5.207, 18.436], [-18.419, -14.056, 15.685], [-18.47, -5.501, 15.725], [-16.665, -11.788, 14.823], [-21.21, -11.864, 14.85], [-18.399, -7.853, 18.889], [-15.29, -7.794, 18.65], [-16.702, -5.011, 18.789], [-12.33, -8.099, 18.527], [-13.638, -4.926, 18.572], [-19.644, -10.863, 18.847], [-10.903, -2.313, 19.212], [-17.287, -10.077, 17.165], [-13.172, -10.971, 17.431], [-18.395, -8.007, 21.769], [-15.367, -8.007, 21.769], [-16.881, -5.119, 21.769], [-12.339, -8.007, 21.769], [-13.853, -5.119, 21.769], [-19.909, -10.896, 21.769], [-10.825, -5.119, 21.769], [-16.881, -10.896, 21.769], [-13.853, -10.896, 21.769], [-16.881, -6.857, 24.468], [-13.853, -6.857, 24.468], [-15.367, -3.969, 24.468], [-19.909, -6.857, 24.468], [-12.339, -3.969, 24.468], [-18.395, -9.746, 24.468], [-18.395, -3.969, 24.468], [-15.367, -9.746, 24.468], [-21.423, -9.746, 24.468]]}, "structure_relaxed_by_DFT": {"cell_angstrom": [[-9.084, 0.0, 0.0], [-4.542, -8.666, 0.0], [0.0, 0.0, 29.968]], "elements": ["Ta", "Ta", "Ta", "Ta", "B", "B", "B", "B", "Ta", "Ta", "Ta", "Ta", "B", "B", "B", "B", "Ta", "Ta", "B", "B", "Ta", "Ta", "B", "B", "Ta", "Ta", "Ta", "Ta", "B", "B", "B", "B", "Ta", "Ta", "Ta", "Ta", "B", "B", "B", "B", "Ta", "Ta", "Ta", "Ta", "B", "B", "B", "B", "Ta", "Ta", "Ta", "Ta", "B", "B", "B", "B", "Ta", "Ta", "Ta", "Ta", "B", "B", "B", "B", "In", "In", "In", "In", "In", "In", "In", "In", "In", "In", "In", "In", "In", "In", "In", "In", "In", "In", "In", "In", "In", "In", "In", "In", "In", "In", "In", "In", "In", "In", "In", "In", "In", "In", "In", "In"], "positions_angstrom": [[-8.434, -3.059, 5.518], [-3.892, -3.059, 5.518], [-6.163, -1.276, 5.521], [-1.621, -1.276, 5.521], [-8.414, -0.603, 5.5], [-3.872, -0.603, 5.5], [-6.143, -3.732, 5.5], [-10.686, -3.732, 5.5], [-7.248, -7.443, 6.586], [-11.79, -7.443, 6.586], [-4.977, -5.557, 6.587], [-9.519, -5.557, 6.587], [-7.236, -4.923, 6.371], [-2.694, -4.923, 6.371], [-4.965, -8.078, 6.371], [-9.507, -8.078, 6.371], [-8.359, -1.273, 7.738], [-3.816, -1.273, 7.738], [-8.364, -3.8, 7.72], [-3.822, -3.8, 7.72], [-6.088, -3.06, 7.738], [-10.63, -3.06, 7.738], [-6.093, -0.533, 7.721], [-1.551, -0.533, 7.721], [-4.916, -7.405, 8.835], [-9.458, -7.405, 8.835], [-7.187, -5.595, 8.835], [-11.729, -5.595, 8.835], [-4.916, -4.855, 8.835], [-9.458, -4.855, 8.835], [-7.187, -8.145, 8.835], [-11.729, -8.145, 8.835], [-8.292, -3.077, 10.017], [-3.751, -3.077, 10.015], [-6.022, -1.261, 10.011], [-1.479, -1.26, 10.013], [-8.296, -0.525, 10.014], [-3.754, -0.525, 10.013], [-6.024, -3.813, 10.017], [-10.566, -3.81, 10.02], [-7.112, -7.383, 11.075], [-11.655, -7.381, 11.071], [-4.842, -5.62, 11.075], [-9.382, -5.619, 11.08], [-7.104, -4.868, 11.114], [-2.562, -4.866, 11.114], [-4.836, -8.138, 11.112], [-9.377, -8.135, 11.109], [-5.954, -3.1, 12.285], [-10.497, -3.094, 12.29], [-8.23, -1.237, 12.269], [-3.689, -1.239, 12.265], [-5.959, -0.509, 12.304], [-1.421, -0.517, 12.317], [-8.225, -3.826, 12.326], [-3.681, -3.828, 12.317], [-4.771, -7.396, 13.364], [-9.308, -7.394, 13.36], [-7.038, -5.628, 13.363], [-11.581, -5.621, 13.361], [-4.757, -4.942, 13.257], [-9.304, -4.937, 13.271], [-7.035, -8.087, 13.26], [-11.572, -8.071, 13.247], [-19.075, -9.91, 14.753], [-14.44, -9.903, 14.813], [-16.142, -7.542, 15.687], [-20.796, -7.653, 15.654], [-10.676, -5.189, 18.358], [-18.435, -14.062, 15.671], [-18.48, -5.489, 15.68], [-16.717, -11.778, 14.782], [-21.243, -11.828, 14.787], [-18.439, -7.811, 18.904], [-15.285, -7.741, 18.701], [-16.715, -4.986, 18.812], [-12.358, -8.181, 18.477], [-13.618, -4.905, 18.551], [-19.544, -10.841, 18.852], [-10.884, -2.297, 19.208], [-17.182, -9.971, 17.147], [-13.118, -11.04, 17.449], [-18.396, -8.012, 21.759], [-15.368, -8.012, 21.759], [-16.882, -5.123, 21.759], [-12.34, -8.012, 21.759], [-13.854, -5.123, 21.759], [-19.91, -10.9, 21.759], [-10.825, -5.123, 21.759], [-16.882, -10.9, 21.759], [-13.854, -10.9, 21.759], [-16.882, -6.862, 24.458], [-13.854, -6.862, 24.458], [-15.368, -3.973, 24.458], [-19.91, -6.862, 24.458], [-12.34, -3.973, 24.458], [-18.396, -9.75, 24.458], [-18.396, -3.973, 24.458], [-15.368, -9.75, 24.458], [-21.424, -9.75, 24.458]]}, "work_of_adhesion_is_capped": "The calculated work to part is larger than the metal's own work of cohesion, so the work of adhesion is the latter. The work to part is the interface's, and a margin of under about 0.1 J/m² doesn't settle which would break first.", "notes_on_the_results": {"warnings": ["The first layer's atoms have moved sideways against one another by 1.3 Å in rms, so that layer has turned or rearranged under the rest of the film, and the results are for that structure. In PET-MAD this placing takes 2.27 J/m² to part, against a median of 2.26 for all 16.", "In every placing that PET-MAD tried, some atom left its layer, so this interface is not abrupt."]}, "run_times": ["search of a film's placings with PET-MAD (100 atoms): 101 s on 16 vCPUs (Intel Xeon).", "r²SCAN+rVV10 relaxation of a slab, 6 runs (36 to 100 atoms): 107 to 1,216 s each on 16 vCPUs (Intel Xeon)."]}